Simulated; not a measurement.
{"formula": "La2YBi3", "space_group": "I4/mmm", "property": "orbital make-up of the electronic states", "method": {"name": "r²SCAN+rVV10, with Löwdin's projections of the states", "program": "our DFT code", "known_error": "In our tests on 61 crystals, our DFT code and VASP agreed within 0.05 eV on a centre and 1 point on a share nine times in ten, but another choice of orbitals often changes a share by 10 to 60% of itself, and typically moves a centre by 0.1 eV, or by 0.3 for an early metal's d and 0.7 for a metal's p."}, "notes": ["Our DFT code projects the states on free atoms' orbitals, made orthogonal by Löwdin's method, and our own script averages over energy, so counts and shares are approximate.", "A shell's centre is the mean energy of the middle 80% of its filled states, over all its element's atoms, and its marks are the means around their 10% and 90% points. Its count includes its share of the bonds, so a formally empty shell has one too.", "Energies are from the Fermi level, and states are counted down to −12 eV, or −17 for La 5d, Y 4d, Bi 6s and Bi 6p. A shell may have gaps between its marks, so its centre is a mean and needn't be a level. Weight in a distant band can pull a mark far out, and the centre too.", "Densities of states are of both spins, and are converged to about 5%, except beside narrow peaks and in dips. Those at the Fermi level are averaged over about 0.1 eV, so beside a steep edge they take in its tail.", "The rest of the states lies in shells that aren't named, such as most elements' outer s, or in no orbital, as between the atoms. Most metals' empty p shells aren't projected on, so their neighbours' counts and shares take in part of that weight.", "The d shells of La and Y are wide enough to take in part of the neighbours' states, so their weight in the filled states and at the Fermi level can be too high.", "The f shell of La is empty in the free atom, so its count is mixed in from other states, and its weight in the filled states and at the Fermi level depends much on the projection.", "These states are calculated without spin–orbit coupling, which would split Bi 6p."], "caution": "The crystal's structure or ground state is in some doubt; see the notes after the results.", "values": {"filled_shells": {"La 5d": {"electrons_per_atom": 2.0, "centre_eV": null, "lower_mark_eV": null, "upper_mark_eV": -1.0}, "La 4f": {"electrons_per_atom": 0.2, "centre_eV": -1.26, "lower_mark_eV": -3.7, "upper_mark_eV": -0.5}, "Y 4d": {"electrons_per_atom": 1.8, "centre_eV": null, "lower_mark_eV": null, "upper_mark_eV": -1.0}, "Bi 6s": {"electrons_per_atom": 1.6, "centre_eV": -10.39, "lower_mark_eV": -10.7, "upper_mark_eV": -10.2}, "Bi 6p": {"electrons_per_atom": 3.8, "centre_eV": -1.88, "lower_mark_eV": -3.0, "upper_mark_eV": -0.9}}, "states_at_the_fermi_level_per_eV_per_atom": 0.099, "mean_states_per_eV_per_atom_in_ranges_from_the_fermi_level": {"−1.5 to 0 eV": 0.62, "−0.3 to 0 eV": 0.089, "0 to 0.3 eV": 0.1, "0 to 1.5 eV": 0.39}, "shares_at_the_fermi_level_percent": {"Bi 6p": 39, "La 5d": 35, "Y 4d": 14, "La 4f": 9, "the rest": 2}, "states_at_the_fermi_level_per_eV_per_atom_of_its_element": {"La 5d": 0.11, "La 4f": 0.027, "Y 4d": 0.085, "Bi 6s": 0.0, "Bi 6p": 0.078}}, "structure": {"cell": {"a": 4.618, "c": 19.525}, "sites": [["La", "4e", 0, 0, 0.3337], ["Y", "2a", 0, 0, 0], ["Bi", "2b", 0, 0, 0.5], ["Bi", "4e", 0, 0, 0.1632]], "relaxed_in": "r²SCAN+rVV10", "starting_structure": "a calculated one from the Alexandria database"}, "ground_state": {"method": "r²SCAN+rVV10", "program": "our DFT code", "energy_above_hull_meV_per_atom": 22, "magnetic_order": "none"}, "notes_on_the_results": {"notes": ["Part of La 5d lies far down, among the s bands, which pull its lower mark down to −7.5 eV, and can pull its centre too, which comes out at −2.10 eV, so neither is given as a value.", "Part of Y 4d lies far down, among the s bands, which pull its lower mark down to −7.0 eV, and can pull its centre too, which comes out at −1.92 eV, so neither is given as a value.", "Within 1.5 eV of the Fermi level the density of states, per eV and atom and averaged over about 0.1 eV, is highest (1.70) at the lower end of that range. Within 1.5 eV of the Fermi level it is lowest (0.080) at −0.05 eV.", "The remaining notes are on the crystal's structure and ground state.", "Another structure of this formula, one from OQMD in space group P-3m1, lies 16 meV per atom below the crystal.", "Spin–orbit coupling takes the ground state's density of states at the Fermi level from 0.10 to 0.16 per eV per atom."]}, "run_times": {"this_property": ["Our DFT code, r²SCAN+rVV10 single point with density of states (6 atoms, 8×8×8 k-mesh, 15×15×15 k-mesh for the density of states): 28 s on 16 vCPUs (Intel Xeon)."]}}